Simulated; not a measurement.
{"formula": "HfFe6P4", "space_group": "P-6m2", "property": "plasma frequency and Fermi velocity", "method": {"name": "r²SCAN", "program": "The DFT code and BoltzTraP2 26.3.1", "known_error": "In our tests on 28 metals, its plasma frequencies missed the measured ones by 13% in the median and were mostly too high, most of all in the magnets Fe and FeSn, at 1.7 and 2.6 times the measured."}, "notes": ["BoltzTraP2 interpolated the bands from 238 irreducible k-points. The sums over the Fermi surface are at 300 K, without spin–orbit coupling. The plasma frequency is Drude's, unscreened. All electrons are taken to have one mean free path λ, which isn't calculated. Correlations that make electrons heavier are left out.", "These are the figures of the magnetic order that is given, and can change much with that order.", "The remaining notes are on the crystal's structure and ground state.", "r²SCAN puts the magnetic metals Cr, Fe and Co too low in energy beside many of their compounds, so one that has been made can seem unstable, most of all where that element is among its competing phases.", "r²SCAN can give a metal moments that are too large, or that the real one lacks, and can choose the wrong order."], "caution": "Some of these results are doubtful; see the notes after them.", "structure": {"cell": {"a": 6.523, "c": 3.523}, "sites": [["Hf", "1a", 0, 0, 0], ["Fe", "3j", 0.5403, 0.4597, 0], ["Fe", "3k", 0.2016, 0.7984, 0.5], ["P", "1c", "1/3", "2/3", 0], ["P", "3k", 0.8177, 0.1823, 0.5]], "relaxed_in": "r²SCAN", "starting_structure": "a calculated one, made by putting other elements into a structure from the Materials Project or the Crystallography Open Database and relaxing it with the learned potential PET-OMat"}, "values": {"plasma_frequency_eV": 0.9, "rms_fermi_velocity_1e5_m_per_s": 1.54, "resistivity_times_mean_free_path_1e-16_ohm_m2": 97.8, "lowest_plasma_frequency_eV": 0.87, "highest_plasma_frequency_eV": 0.96, "resistivity_times_mean_free_path_along_best_axis_1e-16_ohm_m2": 85.7, "resistivity_times_mean_free_path_along_worst_axis_1e-16_ohm_m2": 105}, "ground_state": {"method": "r²SCAN", "program": "dft", "energy_above_hull_meV_per_atom": 40, "magnetic_order": "antiferromagnetic"}, "notes_on_the_results": {"notes": ["The plasma frequency is 0.87 eV in the ab plane and 0.96 along c, with a root mean square of 0.90. On their own k-mesh, these sums have 0.15 states per eV and atom at the Fermi level.", "The resistivity times λ is 105 × 10⁻¹⁶ Ω m² in the ab plane and 85.7 along c, with a harmonic mean of 97.8.", "In this method it has few carriers, whose number rests on a slight overlap of the bands, so these figures are only rough.", "The remaining notes are on the crystal's structure and ground state.", "In its magnetic order, a distortion shifts atoms by up to 0.03 Å, which is averaged out in the structure that is given."]}, "run_times": {"this_property": ["r²SCAN single point with band energies, 5 runs (22 atoms, 448 k-points, spin-polarised): from 63 s (bands at 42 k-points) to 3.1 min (bands at 320 k-points) on 16 vCPUs (AMD EPYC), summing to 10 min.", "BoltzTraP2, band interpolation and Boltzmann transport, 3 runs (22 atoms, 16 bands): from 4 s (42 irreducible k-points) to 4 s (238 irreducible k-points) on 4 vCPUs (Intel Xeon), summing to 12 s.", "Together these used 2.8 vCPU-hours."]}}